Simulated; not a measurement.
{"formula": "Sr2AmSbO6", "space_group": "P2_1/c", "property": "magnetic ground state among collinear orders", "method": {"name": "r²SCAN", "program": "dft", "known_error": "On compounds of Ce, Yb and the actinides in our tests, it told rightly whether a magnet has a net moment or is an antiferromagnet in 29 of 41, and gave moments to 30 of 43 that have no magnetic order."}, "notes": ["The moments are spins alone, and a site's is that within a sphere whose radius is about 0.4 of its atom's shortest bond.", "The values with spin–orbit coupling rest on a further run, with no atom moved and the spins started along c. All the others leave it out.", "Nearly all the compounds of Am from which the hull is built are copies of like elements' compounds, so a missing competing phase is likelier than usual.", "A partly filled 5f shell has several states in r²SCAN, and a calculation can end in one that is up to 0.1 eV per atom above the lowest, with another gap and another ranking of the magnetic orders. In our tests against measurement, r²SCAN bound trivalent americium too weakly, by about 0.8 eV for each Am atom, and tetravalent by 0.4. So it can make americium divalent where it really isn't.", "The moments on americium are the spins alone, without the orbital moment. In trivalent americium, the usual kind, the orbital moment cancels the spin, so americium may really have no moment.", "r²SCAN puts the filled 5f levels of americium too high and the empty ones too low, so the real gap may be much wider than r²SCAN's, as it was by 1.5 to 2 eV in our tests of three dioxides.", "The ground state's two gaps alone don't show whether spin–orbit coupling has inverted the bands.", "With spin–orbit coupling a gap in r²SCAN is usually too narrow, unless the bands are inverted, so it needn't be nearer the real one than the gap without."], "caution": "Some of these results are doubtful; see the notes after them.", "structure": {"cell": {"a": 5.892, "b": 5.974, "c": 10.173, "beta": 124.91}, "sites": [["Sr", "4e", 0.2608, 0.0401, 0.7501], ["Am", "2a", 0, 0, 0], ["Sb", "2d", 0.5, 0, 0.5], ["O", "4e", 0.1806, 0.0339, 0.2701], ["O", "4e", 0.2728, 0.6937, 0.0427], ["O", "4e", 0.3658, 0.2292, 0.0534]], "relaxed_in": "r²SCAN", "starting_structure": "a guess, made by putting other elements into another crystal's structure, with its cell estimated from like compounds, by learned potentials and a fit to DFT's volumes"}, "values": {"magnetic_order": "ferromagnetic", "kind_of_order_is_decided_in_this_method": true, "net_moment_μB_per_formula_unit": 6.0, "magnetisation_T": 0.48, "site_moments_μB": {"Am": 5.36}, "with_spin_orbit": {"sizes_of_spin_moments_μB": {"Am": 5.17}, "net_spin_moment_μB_per_formula_unit": 5.84}, "without_it_on_the_same_k_points": {"sizes_of_spin_moments_μB": {"Am": 5.36}, "net_spin_moment_μB_per_formula_unit": 6.0}, "list_of_orders": [{"order": "parallel spins", "energy_meV_per_magnetic_atom": 0}, {"order": "spins opposed in 1/3 of the Am–Am pairs at 5.90 Å, half at 5.93 Å and none at 5.97 Å", "energy_meV_per_magnetic_atom": 2.5}, {"order": "spins opposed in 1/3 of the Am–Am pairs at 5.90 Å, all at 5.93 Å and none at 5.97 Å", "energy_meV_per_magnetic_atom": 2.8}, {"order": "spins opposed in 2/3 of the Am–Am pairs at 5.90 Å, half at 5.93 Å and none at 5.97 Å", "energy_meV_per_magnetic_atom": 3.7}, {"order": "spins opposed in all of the Am–Am pairs at 5.90 Å, none at 5.93 Å and none at 5.97 Å", "energy_meV_per_magnetic_atom": 4.4}]}, "ground_state": {"method": "r²SCAN", "program": "dft", "energy_above_hull_meV_per_atom": 0}, "notes_on_the_results": {"notes": ["By their coarse meshes of k-points, the list's energies can be several meV off.", "This is the lowest state found from eight collinear starts. The list's distances and energies, per Am, are from rougher runs with fewer k-points, on the structure relaxed from parallel spins. With the full k-points, and relaxed only where that promised a gain, the best other state of short period (spins opposed in 1/3 of the pairs at 5.90 Å, all at 5.93 Å and none at 5.97 Å) lies 2.8 meV per Am higher. An order that turns over less often, as with two layers up and two down, or unevenly, as with one spin in four, lies closer to parallel spins, at +2.6 meV per Am with the full k-points, but isn't counted as the best other state. The list leaves out further states, from +4.7 up."]}}